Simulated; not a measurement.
{"formula": "AgBSe2", "space_group": "P-1", "property": "relaxed structure and formation energy", "method": {"name": "r²SCAN+rVV10", "program": "dft", "known_error": "On layered crystals in our tests, it missed measured formation enthalpies by 0.08 eV per atom and volumes by 1.9% on average. Its competing phases and elements may have used any of our builds. Put on one zero, their energies agreed within 0.13 meV per atom in nine of ten, but about one magnetic run in fifty ended in another state."}, "notes": ["The hull is built from a list of measured and predicted phases of these elements, in the same method. Most of those were relaxed by a learned potential and then loosely by DFT, which in a few left the potential's cell as it was.", "In our tests the cohesive energies of 22 transition metals missed by 0.4 eV per atom on average, and a compound carries its elements' errors in proportion.", "A label such as Ag1 counts that element's sites, in the structure's order.", "The formation energy is relative to fcc Ag, α-rhombohedral B and trigonal Se.", "r²SCAN+rVV10 puts Cu's and Ag's filled d levels too high, so such a compound's gap is typically 0.6 to 1.1 eV too narrow, and can close."], "values": {"formation_energy_eV_per_atom": -0.028, "energy_above_hull_meV_per_atom": 144, "cohesive_energy_eV_per_atom": 3.75, "band_gap_eV": 1.75, "gap_is_direct": false, "least_direct_gap_eV": 1.96, "density_g_per_cm3": 4.61, "volume_Å3_per_atom": 24.91, "magnetic_order": "none", "dimensions_of_bonding": 2, "is_polar": false, "nearest_neighbours_Å": {"B–Se": 1.94, "Ag–Se": 2.51, "Ag–B": 2.53}, "neighbours": {"Ag1": "2 B at 2.53 Å, 4 Se (2 at 2.53 and 2 at 3.48 Å) and 2 Ag at 2.95 Å [2 more Se at 3.67 Å]", "Ag2": "2 Se at 2.51 Å (180° apart) and 2 Ag at 2.95 Å [2 more Se at 3.63 Å]", "B": "3 Se (1 at 1.94, 1 at 1.98 and 1 at 1.99 Å) and 1 Ag at 2.53 Å", "Se1": "2 B at 1.98 and 1.99 Å (76° apart) and 1 Ag at 3.48 Å", "Se2": "1 B at 1.94 Å and 2 Ag at 2.51 and 2.53 Å"}, "lowest_mixture_of_other_formulas": [{"formula": "BSe", "space_group": "C2/m", "share_of_atoms": 0.5, "formation_energy_eV_per_atom": -0.238, "structure_is_from": "our own calculations"}, {"formula": "AgSe2", "space_group": "Pa-3", "share_of_atoms": 0.25, "formation_energy_eV_per_atom": -0.088, "structure_is_by_analogy": true}, {"formula": "Ag2Se", "space_group": "P2_12_12_1", "share_of_atoms": 0.25, "formation_energy_eV_per_atom": -0.125, "structure_is_from": "the Materials Project"}], "energy_above_that_mixture_meV_per_atom": 144}, "structure": {"cell": {"a": 5.893, "b": 6.442, "c": 6.027, "alpha": 77.5, "beta": 63.34, "gamma": 87.25}, "sites": [["Ag", "1a", 0, 0, 0], ["Ag", "1d", 0.5, 0, 0], ["B", "2i", 0.1535, 0.3873, 0.8699], ["Se", "2i", 0.1045, 0.4382, 0.2003], ["Se", "2i", 0.3988, 0.2142, 0.6583]], "relaxed_in": "r²SCAN+rVV10", "before_relaxation": {"source": "a calculated one from the Alexandria database", "space_group": "P-1", "cell": {"a": 6.303, "b": 6.649, "c": 6.71, "alpha": 77.24, "beta": 64.36, "gamma": 85.76}, "sites": [["Ag", "1a", 0, 0, 0], ["Ag", "1d", 0.5, 0, 0], ["B", "2i", 0.1413, 0.3821, 0.8949], ["Se", "2i", 0.0606, 0.4153, 0.2068], ["Se", "2i", 0.3723, 0.2077, 0.7101]]}}, "notes_on_the_results": {"notes": ["DFT reaches this structure both by itself and after a learned potential has taken the relaxation's first steps. No distortion of lower symmetry was looked for, except any that an order of spins or orbitals brings, so the crystal may be unstable against one.", "Through its 4 Se, Ag1 shares edges with 2 B, and corners with 2 Ag (Ag–Se–Ag 72°) and 2 B. Through its 2 Se, Ag2 shares corners with 2 Ag (Ag–Se–Ag 72°) and 2 B. Through its 3 Se, B shares edges with 1 Ag and 1 B, and corners with 2 Ag.", "The strongest bonds, judged by their lengths, form layers, and the shortest contact between those is Se–Se at 3.52 Å.", "Another structure of this formula, one built by analogy with a form of CuBSe₂, in space group I-42d, lies 98 meV per atom below the crystal. That structure has a formation energy of −0.127 eV per atom and 18.8 Å³ per atom, and is listed with 8 atoms in its primitive cell. On its own mesh of k-points, that structure's gap is 2.0 eV in r²SCAN+rVV10.", "No moments survive from a start with parallel spins.", "The band gap is indirect, from a point near k = (0, 0.14, −0.2) to the zone-boundary point k = (0, 0.5, 0.5). The least direct gap lies at the zone-boundary point k = (0, 0.5, 0.5). Here k is in the reciprocal axes of the conventional cell."]}, "run_times": {"relaxation_and_ground_state": ["The learned potential PET-MAD, first guess at the structure, which DFT may not use (8 atoms): 13 s on 4 vCPUs (AMD EPYC).", "r²SCAN+rVV10 single point, 2 runs (8 atoms, 48 k-points, spin-polarised): 18 to 19 s each on 4 vCPUs (AMD EPYC).", "r²SCAN+rVV10 relaxation, 5 runs (8 atoms): from 9 s (36 k-points, 7 steps) to 14 s (210 k-points, 2 steps) on 16 vCPUs (AMD EPYC), summing to 55 s.", "r²SCAN+rVV10 single point with band energies (8 atoms, 48 k-points, bands at 198 k-points): 10 s on 16 vCPUs (AMD EPYC).", "r²SCAN+rVV10 single point with band energies, 2 runs (8 atoms, 48 k-points): 11 s (bands at 15 k-points) and 12 s (bands at 30 k-points) on 4 vCPUs (AMD EPYC).", "Together these used 22 vCPU-minutes."]}}